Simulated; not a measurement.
{"formula": "BPSe4", "space_group": "I-4", "property": "infrared spectrum", "method": {"name": "r²SCAN, from the harmonic vibrations at Γ and the Born charges", "program": "dft", "known_error": "In our tests of r²SCAN on 200 measured infrared and Raman lines of 41 crystals, half of the frequencies were within 1.6% and nine in ten within 7%, soft ones worst, but no intensity was compared with a measurement."}, "notes": ["By symmetry, the optical modes are 3A, seen in Raman spectra alone; and 4B + 4E, seen in both Raman and infrared spectra.", "Only a few kinds of bond are examined in naming a mode's motion, so it may also stretch others.", "The lines are at their harmonic, transverse frequencies. Stability away from Γ wasn't calculated. Intensities are areas, averaged over directions and for a mole of the formula as it's written. A relative one has the largest as 100, and is null where symmetry forbids the line. Brackets give the direction of the field that is absorbed. Only the main shares of the kinetic energy are given.", "The remaining notes are on the crystal's structure and ground state.", "The gap in r²SCAN is typically 20 to 30% too narrow, by our tests."], "caution": "Some of these results are doubtful; see the notes after them.", "structure": {"cell": {"a": 5.707, "c": 8.546}, "sites": [["B", "2a", 0, 0, 0], ["P", "2c", 0, 0.5, 0.25], ["Se", "8g", 0.2113, 0.234, 0.1181]], "relaxed_in": "r²SCAN", "starting_structure": "a calculated one from the Open Quantum Materials Database"}, "values": {"infrared_active_lines": 8, "strongest_line_cm-1": 399, "its_intensity_km_per_mol": 695, "total_intensity_km_per_mol": 1787, "highest_polar_longitudinal_frequency_cm-1": 609, "lines": [{"frequency_cm-1": 80, "symmetry": "E (⊥ c)", "relative_intensity": 0, "raman_active": true, "kinetic_energy": "Se 98%"}, {"frequency_cm-1": 119, "symmetry": "A", "relative_intensity": null, "raman_active": true, "kinetic_energy": "Se 100%"}, {"frequency_cm-1": 149, "symmetry": "B (∥ c)", "relative_intensity": 7, "raman_active": true, "kinetic_energy": "Se 88%"}, {"frequency_cm-1": 167, "symmetry": "E (⊥ c)", "relative_intensity": 2, "raman_active": true, "kinetic_energy": "Se 89%"}, {"frequency_cm-1": 194, "symmetry": "A", "relative_intensity": null, "raman_active": true, "kinetic_energy": "Se 100%"}, {"frequency_cm-1": 214, "symmetry": "B (∥ c)", "relative_intensity": 0, "raman_active": true, "kinetic_energy": "Se 95%"}, {"frequency_cm-1": 226, "symmetry": "A", "relative_intensity": null, "raman_active": true, "kinetic_energy": "Se 100%"}, {"frequency_cm-1": 358, "symmetry": "B (∥ c)", "relative_intensity": 39, "raman_active": true, "kinetic_energy": "P 70%, Se 24%"}, {"frequency_cm-1": 399, "symmetry": "E (⊥ c)", "relative_intensity": 100, "raman_active": true, "kinetic_energy": "P 80%, Se 17%"}, {"frequency_cm-1": 508, "symmetry": "B (∥ c)", "relative_intensity": 11, "raman_active": true, "kinetic_energy": "B 87%", "motion": "stretches B–Se"}, {"frequency_cm-1": 593, "symmetry": "E (⊥ c)", "relative_intensity": 98, "raman_active": true, "kinetic_energy": "B 90%", "motion": "stretches B–Se"}]}, "ground_state": {"method": "r²SCAN", "program": "dft", "energy_above_hull_meV_per_atom": 22, "magnetic_order": "none"}, "notes_on_the_results": {"notes": ["The second strongest line, at 593 cm⁻¹, is 98% as strong as the strongest, so a small error could make them change places.", "The Born charges, as means over directions and each element's atoms, are 1.66 for B, 2.52 for P and −1.05 for Se. A line's dipole needn't follow from the mean Born charges, since their principal values run from −1.44 to −0.67 for Se."]}, "run_times": {"this_property": ["r²SCAN DFPT Γ-point phonons, permittivity and Born charges with their ground state (6 atoms, 5×5×5 k-mesh, further k-points of its own for the field's response): 13 s on 16 vCPUs (AMD EPYC)."]}}